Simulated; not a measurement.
{"formula": "Rb2PbSbH", "space_group": "P2_1/m", "property": "Bader charges", "method": {"name": "r²SCAN+rVV10, with Bader's analysis of the density", "program": "our DFT code", "known_error": "In our tests on over 100 crystals, our DFT code's and VASP's mean charges of an element differed by 0.01 e in the median, and by about 0.3 e at most, in perchlorates, where our DFT code's match a calculation with all the electrons."}, "notes": ["A Bader charge is not an oxidation state: in a salt it's usually smaller, and in an alloy it also counts how the atoms share the space.", "Our own script averages the atoms' charges, and gives any maximum of the density on a bond between two like atoms of a non-metal or metalloid to those atoms.", "The values leave out spin–orbit coupling.", "The remaining notes are on the crystal's structure and ground state.", "Without spin–orbit coupling, a narrow gap in r²SCAN+rVV10 of a compound of Sb, Te, Hg or Tl can be too wide as well as too narrow."], "structure": {"cell": {"a": 9.78, "b": 4.382, "c": 9.742, "beta": 112.01}, "sites": [["Rb", "2e", 0.1437, 0.25, 0.1894], ["Rb", "2e", 0.7311, 0.25, 0.1376], ["Pb", "2e", 0.6467, 0.25, 0.4768], ["Sb", "2e", 0.5188, 0.25, 0.7267], ["H", "2e", 0.0787, 0.25, 0.8756]], "relaxed_in": "r²SCAN+rVV10", "starting_structure": "a calculated one from the Alexandria database"}, "values": {"mean_charges_e": {"Rb": 0.77, "Pb": 0.12, "Sb": -0.88, "H": -0.78}, "mean_basin_volumes_Å3": {"Rb": 31.9, "Pb": 40.2, "Sb": 50.8, "H": 22.7}}, "ground_state": {"method": "r²SCAN+rVV10", "program": "our DFT code", "energy_above_hull_meV_per_atom": 68, "magnetic_order": "none"}, "notes_on_the_results": {"notes": ["The basins leave out 8% of the cell, where the density is under 0.001 electrons per bohr³."]}, "run_times": {"this_property": ["Our DFT code, r²SCAN+rVV10 single point with Bader charges (10 atoms, 120 k-points): 14 s on 16 vCPUs (Intel Xeon)."]}}